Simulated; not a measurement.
{"formula": "ThSiS", "space_group": "I4/mmm", "property": "Seebeck coefficient against doping and temperature", "of": {"carriers": "holes"}, "method": {"name": "Boltzmann equation at a constant relaxation time, on HSE06's bands with spin–orbit coupling, as our own script fitted them to its levels and r²SCAN's", "program": "The DFT code and BoltzTraP2 26.3.1", "known_error": "In our tests on five undoped semimetals at 300 K, it had the wrong sign in two, and missed the measured coefficients by 8 to 79 μV/K, while it gave another, Fe₂VAl, a false gap of about 1 eV. In later tests with the DFT code on ScAs and WSi₂, whose bands overlap by over 1 eV, it had the right signs, and missed their small coefficients by up to 7 μV/K. Our only test on a doped crystal whose bands overlap by over 0.1 eV in r²SCAN was Cu₃SbSe₄, which is really a semiconductor, and there it missed measured coefficients by up to 370 μV/K."}, "notes": ["BoltzTraP2 interpolated the bands from 734 k-points that symmetry leaves distinct, and misses further points near the edges by about 10 meV.", "Each mass is that of one parabolic band with as many holes and the same conductivity or Seebeck coefficient. Those are of the holes alone, and count the undoped crystal's own among them.", "While one sign of carrier conducts, the coefficient depends on how the relaxation time changes with energy, and not on its length. The second set of values has scattering in proportion to the density of states, which in doped crystals missed measurements by more, nearly always falling short, and sometimes had the wrong sign. Among undoped semimetals it had the measured sign in CoSi, NbP, NbAs, TaAs and ScAs, but on r²SCAN's bands not in Fe₂VAl.", "Doping only moves the Fermi level in the static crystal's bands, which is crude at 10²¹ per cm³. Phonon drag and polarons are left out, and whether the crystal can be so doped or so heated isn't calculated.", "The remaining notes are on the crystal's structure and ground state.", "A real form can lie above another if it is made at high pressure or temperature. DFT can also misrank two forms, as r²SCAN puts rutile above anatase, and hcp Co above bcc."], "caution": "Some of these results are doubtful; see the notes after them.", "values": {"net_doping_per_cm3": [1e+18, 1e+19, 1e+20, 1e+21], "seebeck_coefficient_microvolt_per_K": {"300 K": [57, 56, 53, 23], "600 K": [70, 70, 70, 40], "900 K": [55, 56, 59, 47]}, "seebeck_coefficient_with_scattering_by_density_of_states_microvolt_per_K": {"300 K": [26, 26, 26, 33], "600 K": [37, 37, 40, 43], "900 K": [41, 41, 44, 48]}, "seebeck_coefficient_by_axis_microvolt_per_K": {"a": {"300 K": [59, 58, 55, 24], "600 K": [73, 73, 73, 41], "900 K": [58, 58, 61, 48]}, "c": {"300 K": [-3, -3, -3, -4], "600 K": [-11, -11, -10, -9], "900 K": [-22, -22, -21, -17]}}, "conductivity_over_relaxation_time_1e18_per_ohm_m_s": {"300 K": [220, 220, 240, 430], "600 K": [220, 230, 240, 400], "900 K": [250, 250, 260, 380]}, "conductivity_over_relaxation_time_by_axis_1e18_per_ohm_m_s": {"a": {"300 K": [310, 320, 350, 640], "600 K": [320, 330, 350, 600], "900 K": [360, 360, 380, 570]}, "c": {"300 K": [23, 23, 23, 22], "600 K": [23, 23, 23, 22], "900 K": [24, 24, 24, 22]}}, "undoped_seebeck_coefficient_microvolt_per_K": {"300 K": 57, "600 K": 70, "900 K": 55}, "undoped_seebeck_coefficient_with_scattering_by_density_of_states_microvolt_per_K": {"300 K": 26, "600 K": 37, "900 K": 41}, "undoped_seebeck_coefficient_by_axis_microvolt_per_K": {"a": {"300 K": 59, "600 K": 73, "900 K": 58}, "c": {"300 K": -3, "600 K": -11, "900 K": -22}}, "undoped_conductivity_over_relaxation_time_1e18_per_ohm_m_s": {"300 K": 220, "600 K": 220, "900 K": 250}, "undoped_conductivity_over_relaxation_time_by_axis_1e18_per_ohm_m_s": {"a": {"300 K": 310, "600 K": 320, "900 K": 360}, "c": {"300 K": 23, "600 K": 23, "900 K": 24}}, "undoped_carriers_of_each_sign_per_cm3": {"300 K": 3.6e+20, "600 K": 4.1e+20, "900 K": 5.1e+20}, "fermi_level_below_the_valence_band_top_eV": {"300 K": [0.13, 0.13, 0.14, 0.24], "600 K": [0.11, 0.12, 0.13, 0.25], "900 K": [0.11, 0.11, 0.12, 0.24]}, "conductivity_mass_in_electron_masses": {"300 K": [0.055, 0.056, 0.059, 0.084], "600 K": [0.066, 0.067, 0.069, 0.091], "900 K": [0.079, 0.079, 0.081, 0.1]}, "seebeck_mass_in_electron_masses": {"300 K": [1.3, 1.3, 1.3, 0.98], "600 K": [1.3, 1.3, 1.2, 0.91], "900 K": [1.1, 1.1, 1.1, 0.84]}, "highest_power_factor_over_relaxation_time_1e10_W_per_m_K2_s": {"300 K": 69, "600 K": 120, "900 K": 110}, "doping_at_that_power_factor_per_cm3": {"300 K": 1e+17, "600 K": 3e+20, "900 K": 4e+20}, "seebeck_coefficient_at_that_power_factor_microvolt_per_K": {"300 K": 57, "600 K": 68, "900 K": 60}, "overlap_of_these_bands_eV": 0.74}, "structure": {"cell": {"a": 3.91, "c": 17.223}, "sites": [["Th", "4e", 0, 0, 0.137], ["Si", "4c", 0, 0.5, 0], ["S", "4e", 0, 0, 0.3117]], "relaxed_in": "r²SCAN", "starting_structure": "a calculated one from the Materials Project"}, "ground_state": {"method": "r²SCAN", "program": "dft", "energy_above_hull_meV_per_atom": 8, "magnetic_order": "none"}, "notes_on_the_results": {"notes": ["The bands are r²SCAN's, corrected by a fit to HSE06's own levels at 60 k-points. Near the edges the fit misses a point that is left out of it by about 7 meV, on average.", "The bands have an overlap of 0.74 eV, against an overlap of 0.68 eV in r²SCAN with spin–orbit coupling. A narrow gap or an overlap can change much with the method, and these results with it. HSE06 places f bands only roughly, so these results would be unreliable if the narrow f bands of Th lay near a band edge, which this calculation doesn't tell.", "Within 0.3 eV of their top, the valence bands have maxima at a point near k = (0.22, 0.21, 0.18) (4 valleys), at a point near k = (0.22, 0.22, 0.58) (8 valleys, 0.01 eV lower), at a point near k = (0.43, 0.07, 1) (8 valleys, 0.13 eV lower) and at a point near k = (0.48, 0.05, 0.68) (16 valleys, 0.14 eV lower). Here k is in the reciprocal axes of the conventional cell. Valleys with a barrier of under 15 meV between them count as one.", "If the real crystal has a gap, even HSE06 may leave it too narrow or closed, since the structure was relaxed without one, which can move the bonds that set it.", "The undoped crystal's own electrons and holes change the coefficient by 10 μV/K or more up to 10²¹ per cm³ at 300 K, up to 10²¹ at 600 K and up to 10²¹ at 900 K, and the second set's often at heavier doping and lower temperature too. Those values hang on the overlap, and on giving electrons and holes the same relaxation time.", "The undoped values hang on the overlap, and the coefficient above all on the assumption that electrons and holes have the same relaxation time.", "The values without an axis are for grains of all orientations side by side. It can conduct under 5% as well along c as it does at best, so the coefficient there is of little use, and a few carriers of the other sign can set it.", "The highest power factor is sought among the dopings of 10¹⁷ to 10²¹ per cm³ that give the coefficient the carriers' own sign, and leave the Fermi level within 0.5 eV of the overlap. At 300 K it is still rising at one of those limits. At 300, 600 and 900 K its coefficient is under 100 μV/K in size, so the carriers' own conduction of heat would leave a poor thermoelectric.", "The remaining notes are on the crystal's structure and ground state.", "The crystal lies 8 meV per atom above another structure of this formula, one from our own calculations in space group Imm2."]}, "run_times": {"this_property": ["r²SCAN+SOC single point with band energies, 9 runs (6 atoms, 512 k-points): from 7 s (bands at 12 k-points) to 27 s (bands at 137 k-points) on 16 vCPUs, summing to 2.3 min.", "Gaussian-process model of a hybrid's correction to the bands, 3 runs: 2 s each on 4 vCPUs (AMD EPYC), summing to 6 s.", "HSE06+SOC single point with band energies, 2 runs (6 atoms, 64 k-points, light settings): 98 s (bands at 20 k-points) and 2.1 min (bands at 28 k-points) on 16 vCPUs (Intel Xeon).", "BoltzTraP2, band interpolation and Boltzmann transport (6 atoms, 7 bands, 734 irreducible k-points): 35 s on 4 vCPUs (AMD EPYC).", "BoltzTraP2, band interpolation and search for valleys (6 atoms, 7 bands, 734 irreducible k-points): 28 s on 4 vCPUs (AMD EPYC).", "Together these used 1.7 vCPU-hours."]}}